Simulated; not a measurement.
{"formula": "NiPd2", "space_group": "Immm", "property": "orbital make-up of the electronic states", "method": {"name": "r²SCAN, with Löwdin's projections of the states", "program": "our DFT code", "known_error": "In our tests on 61 crystals, our DFT code and VASP agreed within 0.05 eV on a centre and 1 point on a share nine times in ten, but another choice of orbitals often changes a share by 10 to 60% of itself, and typically moves a centre by 0.1 eV, or by 0.3 for an early metal's d and 0.7 for a metal's p."}, "notes": ["Our DFT code projects the states on free atoms' orbitals, made orthogonal by Löwdin's method, and our own script averages over energy, so counts and shares are approximate.", "A shell's centre is the mean energy of the middle 80% of its filled states, over all its element's atoms, and its marks are the means around their 10% and 90% points. Its count includes its share of the bonds, so a formally empty shell has one too.", "Energies are from the Fermi level, and states are counted down to −12 eV. A shell may have gaps between its marks, so its centre is a mean and needn't be a level. Weight in a distant band can pull a mark far out, and the centre too.", "Densities of states are of both spins, and are converged to about 5%, except beside narrow peaks and in dips. Those at the Fermi level are averaged over about 0.1 eV, so beside a steep edge they take in its tail.", "The rest of the states lies in shells that aren't named, such as most elements' outer s, or in no orbital, as between the atoms. Most metals' empty p shells aren't projected on, so their neighbours' counts and shares take in part of that weight.", "The remaining notes are on the crystal's structure and ground state.", "r²SCAN can give a metal moments that are too large, or that the real one lacks, and can choose the wrong order."], "caution": "The crystal's structure or ground state is in some doubt; see the notes after the results.", "structure": {"cell": {"a": 2.726, "b": 3.649, "c": 8.311}, "sites": [["Ni", "2a", 0, 0, 0], ["Pd", "4i", 0, 0, 0.34]], "relaxed_in": "r²SCAN", "starting_structure": "a calculated one from the Alexandria database"}, "values": {"filled_shells": {"Ni 3d": {"electrons_per_atom": 8.7, "centre_eV": -2.21, "lower_mark_eV": -4.2, "upper_mark_eV": -0.7}, "Pd 4d": {"electrons_per_atom": 9.3, "centre_eV": -2.87, "lower_mark_eV": -4.9, "upper_mark_eV": -0.8}}, "states_at_the_fermi_level_per_eV_per_atom": 0.79, "mean_states_per_eV_per_atom_in_ranges_from_the_fermi_level": {"−1.5 to 0 eV": 1.67, "−0.3 to 0 eV": 0.85, "0 to 0.3 eV": 0.77, "0 to 1.5 eV": 0.56}, "shares_at_the_fermi_level_percent": {"Pd 4d": 49, "Ni 3d": 38, "the rest": 13}, "states_at_the_fermi_level_per_eV_per_atom_of_its_element": {"Ni 3d": 0.9, "Pd 4d": 0.59}}, "ground_state": {"method": "r²SCAN", "program": "our DFT code", "energy_above_hull_meV_per_atom": 34, "magnetic_order": "ferromagnetic"}, "notes_on_the_results": {"notes": ["Within 1.5 eV of the Fermi level the density of states, per eV and atom and averaged over about 0.1 eV, is highest (2.28) at −0.85 eV. Within 1.5 eV of the Fermi level it is lowest (0.27) at +1.45 eV.", "The remaining notes are on the crystal's structure and ground state.", "Another structure of this formula, one from Alexandria in space group I4/mmm, lies 30 meV per atom below the crystal.", "In its magnetic order, a distortion strains the crystal by up to 0.7% and shifts atoms by up to 0.02 Å, which is averaged out in the structure that is given.", "The search for the ground state has two passes, and its times and messages cover both. That descent is used where it ends clearly lower. The competing phases had no such descent, so a magnetic one may have a lower state too, which would raise the crystal against it.", "The filling of the orbitals can lower the symmetry, and so split sites and k-points that would be equivalent. The space group, polarity and names of k-points here are those of the structure with any slight distortion averaged out. To within 0.01 Å, the relaxed atoms themselves have the space group C2/m."]}, "run_times": {"this_property": ["Our DFT code, r²SCAN single point with density of states (3 atoms, 2,156 k-points, 12,500-point k-mesh for the density of states, spin-polarised): 9.0 min on 4 vCPUs (Intel Xeon)."]}}